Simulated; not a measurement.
{"formula": "C13H12N4O9S", "space_group": "P-1", "property": "Bader charges", "method": {"name": "r²SCAN+rVV10, with Bader's analysis of the density", "program": "our DFT code", "known_error": "In our tests on over 100 crystals, our DFT code's and VASP's mean charges of an element differed by 0.01 e in the median, and by about 0.3 e at most, in perchlorates, where our DFT code's match a calculation with all the electrons."}, "notes": ["Sites are numbered by element in the order of the structure's list, and are given only where an element's atoms differ by 0.05 e or more.", "A Bader charge is not an oxidation state: in a salt it's usually smaller, and in an alloy it also counts how the atoms share the space.", "Our own script averages the atoms' charges, and gives any maximum of the density on a bond between two like atoms of a non-metal or metalloid to those atoms.", "The remaining notes are on the crystal's structure and ground state.", "In a crystal of molecules, the gap in r²SCAN+rVV10 was typically 35 to 45% narrower than by G₀W₀ in our tests."], "values": {"mean_charges_e": {"C": 0.25, "H": 0.33, "O": -0.94, "N": -0.49, "S": 3.21}, "charges_of_unlike_sites_e": {"C1": 0.02, "C2": 0.01, "C3": 0.25, "C4": 1.67, "C5": 0.89, "C6": -0.03, "C7": -0.21, "C8": 0.27, "C9": 0.0, "C10": 0.04, "C11": 0.29, "C12": 0.04, "C13": 0.01, "H1": 0.13, "H2": 0.5, "H3": 0.53, "H4": 0.52, "H5": 0.11, "H6": 0.65, "H7": 0.52, "H8": 0.16, "H9": 0.48, "H10": 0.16, "H11": 0.12, "H12": 0.08, "O1": -0.49, "O2": -1.25, "O3": -1.22, "O4": -1.22, "O5": -0.5, "O6": -1.39, "O7": -0.51, "O8": -0.5, "O9": -1.39, "N1": -1.19, "N2": -1.47, "N3": 0.35, "N4": 0.34}, "mean_basin_volumes_Å3": {"C": 9.4, "H": 4.0, "O": 16.5, "N": 10.9, "S": 5.5}}, "structure": {"cell": {"a": 6.853, "b": 9.097, "c": 12.14, "alpha": 89.45, "beta": 100.8, "gamma": 96.17}, "sites": [["C", "2i", 0.031, 0.1257, 0.384], ["C", "2i", 0.048, 0.7938, 0.542], ["C", "2i", 0.094, 0.9768, 0.6874], ["C", "2i", 0.1921, 0.3454, 0.1511], ["C", "2i", 0.2382, 0.3876, 0.9499], ["C", "2i", 0.2304, 0.4466, 0.059], ["C", "2i", 0.2522, 0.8167, 0.5429], ["C", "2i", 0.2659, 0.4963, 0.8659], ["C", "2i", 0.249, 0.5967, 0.0795], ["C", "2i", 0.2878, 0.646, 0.8874], ["C", "2i", 0.277, 0.6951, 0.9937], ["C", "2i", 0.2966, 1.0029, 0.687], ["C", "2i", 0.3765, 0.9208, 0.6139], ["H", "2i", 0.0474, 0.2862, 0.5146], ["H", "2i", 0.0668, 0.0202, 0.1869], ["H", "2i", 0.109, 0.1252, 0.8206], ["H", "2i", 0.1006, 0.8796, 0.2746], ["H", "2i", 0.1883, 0.1464, 0.3813], ["H", "2i", 0.2112, 0.1924, 0.0486], ["H", "2i", 0.2197, 0.5009, 0.3707], ["H", "2i", 0.241, 0.6378, 0.1619], ["H", "2i", 0.3005, 0.49, 0.5124], ["H", "2i", 0.3095, 0.7238, 0.8217], ["H", "2i", 0.3921, 0.0838, 0.7431], ["H", "2i", 0.5346, 0.9376, 0.6128], ["O", "2i", 0.1791, 0.3352, 0.7156], ["O", "2i", 0.1615, 0.3882, 0.2403], ["O", "2i", 0.188, 0.2017, 0.1294], ["O", "2i", 0.2272, 0.2488, 0.9333], ["O", "2i", 0.3001, 0.9356, 0.9349], ["O", "2i", 0.2932, 0.7738, 0.3356], ["O", "2i", 0.2861, 0.8942, 0.1094], ["O", "2i", 0.3746, 0.5347, 0.6992], ["O", "2i", 0.433, 0.2756, 0.5101], ["N", "2i", -0.0055, 0.9448, 0.2335], ["N", "2i", 0.241, 0.5526, 0.4472], ["N", "2i", 0.274, 0.4518, 0.7529], ["N", "2i", 0.2895, 0.8517, 0.0139], ["S", "2i", 0.355, 0.7167, 0.4477]], "relaxed_in": "r²SCAN+rVV10", "starting_structure": "a measured one from the Crystallography Open Database"}, "ground_state": {"method": "r²SCAN+rVV10", "program": "our DFT code", "energy_above_hull_meV_per_atom": 358, "magnetic_order": "none"}, "notes_on_the_results": {"notes": ["The remaining notes are on the crystal's structure and ground state.", "Its volume ends 5% smaller than in the measured structure from which it began. The calculation leaves out thermal and zero-point expansion."]}, "run_times": {"this_property": ["Our DFT code, r²SCAN+rVV10 single point with Bader charges (78 atoms, 60 k-points): 1.8 min on 16 vCPUs (Intel Xeon)."]}}